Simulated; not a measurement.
{"material": "amorphous SiO₂/largely crystalline HfO₂ with an oxide layer of 50% Mo and 50% Ta", "family": "dipole layers between amorphous silica and largely crystalline hafnia", "design": {"dopant": "Mo", "codopant": "Ta", "share": 50}, "added_cations_1e14_per_cm2": {"Mo": 3.63, "Ta": 3.63}, "method": "Learned potentials made this structure. NEP89 quenched the two films, and PET-MAD relaxed them, and then, with every mass set to 25 u, melted the middle of the stack at 5000 K, held it at 3200 K for 4.5 ps, cooled it to 1400 K in 9 ps and then to 100 K, and relaxed it. r²SCAN at 500 eV (PAW, Γ point, dipole correction) then relaxed it for up to 12 steps, towards 0.12 eV/Å. Atoms tagged 0 stayed where the potentials put them, and those tagged 2 moved as one body. The undoped stacks' and crystalline oxides' values were calculated beforehand in the DFT code, with the same PAW files. A threshold shift is the vacuum step of a blank, which is the same stack with a layer of HfO₂, less this stack's.", "check_against_measurements": "This method missed its check: for six elements, differences between mean shifts were 0.32 V off, where 0.25 was allowed and predicting no change gives 0.44. That supports a large change's direction, and not its size. The other quantities are unchecked. No measured shift was compared for Mo.", "limits": "There is no silicon channel, gate metal or fixed charge, and the layer was put at the interface by hand. The potentials have no explicit long-range electrostatics. PET-MAD's energies favour large dipoles more than r²SCAN's do, so it probably exaggerates differences between layers. The slab's free faces can set its gap. The melt's height is fixed by an assumed volume for each oxide, which the added thickness mostly repeats.", "note": "This is one small glass. Its step scatters from glass to glass by 0.6 to 1.2 V, depending on the layer, so only the mean of many is a prediction. A state's shares are as the DFT code divides it among the atoms, and another division would give other shares.", "zero_of_the_shifts": "The blank only adds HfO₂ to HfO₂, which should shift nothing, yet its vacuum step lies 0.26 ± 0.05 V from that of the stack with no layer, for an unknown cause. So the zero of these shifts is unsure by about that much, and those from the blank were mostly more negative than the measured ones.", "threshold_shift_of_all_cells_V": {"mean": -0.344, "standard_error": 0.074, "cells": 125, "mean_from_the_stack_with_no_layer": -0.078}, "r2SCAN": {"vacuum_step_hafnia_less_silica_eV": -0.397, "slab_gap_eV": 1.671, "highest_filled_state_shares": {"Si": 0.0, "O": 0.96, "Hf": 0.04, "Ta": 0.0, "Mo": 0.0}, "lowest_empty_state_shares": {"Si": 0.02, "O": 0.37, "Hf": 0.01, "Ta": 0.0, "Mo": 0.6}, "threshold_shift_V": -1.131, "largest_force_left_eV_per_angstrom": 0.116, "dopants": {"Mo": {"effective_coordination_number": 4.15, "oxygen_bond_angstrom": 1.811, "share_of_its_oxygens_on_Si": 0.32, "share_of_its_oxygens_on_Hf": 0.37}, "Ta": {"effective_coordination_number": 5.33, "oxygen_bond_angstrom": 1.959, "share_of_its_oxygens_on_Si": 0.11, "share_of_its_oxygens_on_Hf": 0.61}}, "Si_O_Si_bridges": 43, "oxygens_on_one_Si": 10, "O_O_bonds": 0}, "structure_from_the_learned_potentials": {"cell_angstrom": [10.5, 10.5, 31.0], "elements": "Si O O O O O O O O O Si O Si O O Si Si Si O O O O Si O O O O O Si O O Si O O O Si Si O O O O O O O O Si O Si O O Si Si Si O Si Si Si Si O O Si O O Si O O O Si O O Si O O O Hf Hf Hf O O Hf Hf O O O O Hf O O O Hf O O Hf O O O Hf O O Hf Hf Hf O Hf O O O O Hf O Hf O O O Hf Hf O O O O Hf O Hf O Hf O O O O Hf O O O O O O O Hf O O O O Hf Hf O Ta O Mo Ta Ta Ta Mo O O O O O O O Mo Mo O O O O O O O O O O O O O", "tags": "101111111000101100001001001001001111110001001000101111111000110011000111211211111111222211121212121221211221222221112122212122121222112111211222111111111111111111111111111111", "positions_angstrom": [[7.139, 3.943, 12.182], [1.604, 3.578, 8.878], [9.068, 1.468, 10.048], [0.427, 2.804, 11.17], [6.633, 4.684, 13.561], [7.96, 9.679, 10.084], [7.887, 9.511, 12.745], [5.853, 3.239, 11.447], [5.553, 9.76, 11.344], [5.848, 6.997, 9.241], [1.526, 3.075, 7.345], [8.261, 9.441, 5.614], [9.537, 2.027, 11.492], [1.726, 1.472, 7.28], [9.479, 7.354, 12.171], [8.858, 8.332, 13.341], [8.939, 3.014, 6.26], [4.393, 4.19, 7.287], [9.164, 0.213, 7.737], [5.529, 4.785, 6.228], [4.259, 1.279, 12.292], [5.599, 0.946, 6.442], [9.341, 0.075, 6.119], [1.576, 0.539, 13.994], [7.541, 5.536, 7.798], [2.897, 3.779, 6.681], [3.772, 4.037, 12.72], [0.413, 10.182, 5.857], [8.28, 0.438, 9.057], [7.829, 2.523, 16.305], [4.138, 5.215, 8.52], [7.196, 8.347, 6.246], [1.812, 4.948, 11.162], [7.006, 7.597, 11.415], [9.881, 8.93, 14.376], [0.068, 1.131, 14.093], [3.033, 9.328, 9.01], [8.323, 2.838, 12.222], [1.435, 9.415, 8.097], [3.192, 10.084, 6.209], [8.231, 4.339, 5.557], [9.919, 0.922, 12.633], [5.116, 2.912, 7.983], [6.744, 0.899, 8.772], [8.688, 6.783, 9.687], [7.1, 5.345, 6.238], [7.702, 2.66, 7.284], [7.386, 6.855, 8.742], [3.011, 10.0, 10.503], [7.171, 6.848, 5.558], [1.709, 3.488, 10.461], [4.336, 6.508, 9.46], [4.303, 2.815, 11.771], [7.877, 5.148, 11.406], [4.067, 10.255, 11.74], [8.332, 6.672, 11.239], [7.067, 9.218, 11.357], [1.708, 10.411, 6.841], [7.702, 8.119, 7.775], [9.097, 1.572, 5.468], [2.883, 6.367, 14.862], [2.652, 6.31, 13.274], [4.488, 10.1, 8.438], [6.295, 1.896, 7.581], [3.327, 7.735, 9.068], [6.789, 5.302, 16.157], [5.653, 8.899, 6.264], [4.717, 10.113, 6.829], [10.487, 3.394, 6.771], [3.173, 2.767, 10.605], [3.095, 5.381, 12.046], [4.114, 6.116, 11.016], [4.658, 5.914, 25.532], [8.36, 9.125, 20.576], [7.52, 0.493, 21.343], [6.097, 9.418, 24.005], [0.017, 2.389, 19.768], [3.925, 0.119, 15.483], [0.13, 7.616, 20.357], [1.184, 4.952, 17.435], [3.859, 7.259, 19.61], [9.088, 1.79, 18.277], [1.196, 0.712, 19.671], [1.293, 2.387, 21.673], [2.216, 5.916, 25.48], [0.846, 2.417, 24.0], [9.909, 9.416, 25.531], [4.982, 0.667, 23.714], [0.89, 5.609, 21.945], [2.358, 4.361, 21.423], [5.219, 7.122, 13.44], [10.231, 7.667, 23.717], [9.577, 9.289, 16.404], [4.983, 7.666, 23.718], [2.626, 8.865, 19.712], [10.232, 4.167, 23.716], [10.322, 9.501, 20.168], [2.216, 2.417, 25.473], [4.269, 0.507, 20.895], [8.762, 4.165, 25.109], [6.1, 2.416, 24.01], [7.341, 4.285, 21.356], [9.909, 5.916, 25.531], [7.05, 7.682, 21.306], [6.298, 9.473, 21.956], [4.982, 4.165, 23.717], [2.258, 0.664, 23.518], [1.218, 4.26, 19.679], [0.848, 5.917, 24.005], [2.216, 9.42, 25.478], [3.51, 4.164, 25.106], [7.467, 2.419, 25.487], [7.51, 4.162, 23.524], [8.067, 4.28, 18.332], [10.194, 5.763, 20.361], [2.195, 8.66, 17.77], [7.51, 0.672, 23.525], [9.372, 0.944, 20.801], [7.509, 7.666, 23.524], [4.657, 9.416, 25.529], [3.51, 0.665, 25.103], [3.486, 5.838, 20.829], [6.096, 5.915, 24.007], [4.963, 5.844, 18.245], [3.511, 7.665, 25.107], [7.467, 9.42, 25.478], [0.639, 2.93, 17.607], [2.26, 4.168, 23.519], [0.971, 9.674, 21.862], [8.762, 7.666, 25.108], [9.91, 2.415, 25.529], [10.231, 0.666, 23.713], [6.146, 5.874, 21.899], [0.089, 2.692, 14.563], [4.658, 2.414, 25.532], [6.615, 1.146, 19.503], [9.203, 3.705, 20.705], [2.266, 0.561, 21.372], [7.467, 5.917, 25.48], [9.203, 7.332, 16.286], [5.738, 7.976, 19.765], [2.26, 7.666, 23.523], [0.847, 9.416, 24.004], [8.763, 0.666, 25.108], [3.063, 7.933, 15.288], [8.484, 5.839, 17.115], [3.442, 9.419, 13.0], [4.828, 4.686, 16.958], [7.312, 2.611, 18.206], [6.258, 8.361, 17.634], [9.715, 2.639, 16.31], [6.306, 6.358, 14.457], [10.11, 5.876, 18.306], [7.863, 7.169, 14.04], [7.431, 6.986, 18.227], [0.127, 9.167, 18.128], [1.406, 9.594, 16.079], [6.054, 7.684, 15.925], [4.343, 5.586, 15.293], [4.886, 2.111, 20.253], [2.728, 9.754, 14.711], [6.198, 3.585, 19.747], [4.315, 8.666, 17.741], [9.773, 0.696, 15.512], [8.343, 6.119, 20.928], [3.885, 2.262, 18.9], [1.687, 5.692, 15.657], [2.313, 6.721, 18.131], [5.612, 3.107, 17.177], [6.559, 2.324, 21.87], [3.994, 3.077, 21.46], [3.18, 4.175, 17.192], [9.761, 4.561, 16.178], [7.641, 9.571, 17.19]]}, "structure_after_r2SCAN": {"cell_angstrom": [10.5, 10.5, 31.0], "elements": "Si O O O O O O O O O Si O Si O O Si Si Si O O O O Si O O O O O Si O O Si O O O Si Si O O O O O O O O Si O Si O O Si Si Si O Si Si Si Si O O Si O O Si O O O Si O O Si O O O Hf Hf Hf O O Hf Hf O O O O Hf O O O Hf O O Hf O O O Hf O O Hf Hf Hf O Hf O O O O Hf O Hf O O O Hf Hf O O O O Hf O Hf O Hf O O O O Hf O O O O O O O Hf O O O O Hf Hf O Ta O Mo Ta Ta Ta Mo O O O O O O O Mo Mo O O O O O O O O O O O O O", "tags": "101111111000101100001001001001001111110001001000101111111000110011000111211211111111222211121212121221211221222221112122212122121222112111211222111111111111111111111111111111", "positions_angstrom": [[7.26, 3.876, 12.224], [1.604, 3.578, 8.878], [9.093, 1.424, 10.08], [0.566, 2.645, 11.154], [6.81, 4.578, 13.634], [7.976, 9.657, 10.067], [7.954, 9.443, 12.745], [5.982, 3.137, 11.496], [5.608, 9.727, 11.336], [5.848, 6.997, 9.241], [1.526, 3.075, 7.345], [8.261, 9.441, 5.614], [9.646, 1.939, 11.521], [1.726, 1.472, 7.28], [9.53, 7.314, 12.137], [8.935, 8.266, 13.341], [8.939, 3.014, 6.26], [4.393, 4.19, 7.287], [9.164, 0.213, 7.737], [5.529, 4.785, 6.228], [4.278, 1.221, 12.285], [5.599, 0.946, 6.442], [9.341, 0.075, 6.119], [1.683, 0.304, 14.042], [7.541, 5.536, 7.798], [2.897, 3.779, 6.681], [3.883, 3.958, 12.696], [0.413, 10.182, 5.857], [8.28, 0.438, 9.057], [8.088, 2.329, 16.44], [4.138, 5.215, 8.52], [7.196, 8.347, 6.246], [1.871, 4.85, 11.211], [7.043, 7.555, 11.416], [9.953, 8.852, 14.385], [0.209, 0.97, 14.144], [3.042, 9.317, 9.02], [8.484, 2.813, 12.257], [1.435, 9.415, 8.097], [3.192, 10.084, 6.209], [8.231, 4.339, 5.557], [10.025, 0.843, 12.68], [5.116, 2.912, 7.983], [6.744, 0.899, 8.772], [8.692, 6.764, 9.676], [7.1, 5.345, 6.238], [7.702, 2.66, 7.284], [7.386, 6.855, 8.742], [3.04, 9.958, 10.524], [7.171, 6.848, 5.558], [1.8, 3.417, 10.454], [4.338, 6.501, 9.467], [4.407, 2.744, 11.745], [7.915, 5.102, 11.401], [4.119, 10.188, 11.751], [8.365, 6.627, 11.233], [7.119, 9.177, 11.36], [1.708, 10.411, 6.841], [7.702, 8.119, 7.775], [9.097, 1.572, 5.468], [3.103, 6.186, 14.932], [2.764, 6.158, 13.356], [4.488, 10.1, 8.438], [6.295, 1.896, 7.581], [3.333, 7.724, 9.064], [7.031, 5.149, 16.219], [5.653, 8.899, 6.264], [4.717, 10.113, 6.829], [10.487, 3.394, 6.771], [3.299, 2.75, 10.544], [3.172, 5.298, 12.07], [4.124, 6.094, 11.021], [4.918, 5.741, 25.67], [8.632, 8.954, 20.75], [7.779, 0.322, 21.494], [6.357, 9.244, 24.143], [0.275, 2.228, 19.915], [4.027, -0.034, 15.536], [0.384, 7.451, 20.423], [1.447, 4.784, 17.559], [4.12, 7.099, 19.707], [9.356, 1.655, 18.404], [1.461, 0.56, 19.809], [1.538, 2.234, 21.812], [2.476, 5.743, 25.619], [1.107, 2.244, 24.138], [10.169, 9.243, 25.67], [5.242, 0.494, 23.852], [1.119, 5.444, 22.07], [2.604, 4.21, 21.558], [5.372, 6.959, 13.498], [10.491, 7.494, 23.855], [9.819, 9.099, 16.471], [5.243, 7.492, 23.857], [2.875, 8.71, 19.816], [10.492, 3.994, 23.854], [10.581, 9.34, 20.295], [2.476, 2.244, 25.611], [4.525, 0.332, 21.075], [9.023, 3.992, 25.247], [6.36, 2.243, 24.148], [7.584, 4.114, 21.495], [10.169, 5.743, 25.67], [7.31, 7.513, 21.452], [6.552, 9.298, 22.089], [5.242, 3.992, 23.856], [2.518, 0.491, 23.656], [1.478, 4.1, 19.8], [1.108, 5.744, 24.144], [2.477, 9.247, 25.617], [3.77, 3.991, 25.244], [7.728, 2.246, 25.626], [7.77, 3.989, 23.663], [8.307, 4.147, 18.42], [10.442, 5.607, 20.471], [2.41, 8.52, 17.902], [7.77, 0.499, 23.663], [9.627, 0.782, 20.936], [7.769, 7.493, 23.662], [4.918, 9.242, 25.667], [3.77, 0.492, 25.242], [3.713, 5.697, 20.931], [6.357, 5.742, 24.146], [5.228, 5.749, 18.304], [3.772, 7.492, 25.245], [7.727, 9.247, 25.617], [0.912, 2.764, 17.7], [2.52, 3.995, 23.658], [1.23, 9.508, 21.986], [9.022, 7.493, 25.246], [10.171, 2.242, 25.667], [10.491, 0.493, 23.852], [6.396, 5.708, 22.024], [0.308, 2.516, 14.64], [4.918, 2.241, 25.67], [6.907, 0.973, 19.635], [9.429, 3.535, 20.806], [2.52, 0.408, 21.523], [7.728, 5.744, 25.619], [9.516, 7.143, 16.329], [6.018, 7.815, 19.855], [2.52, 7.493, 23.661], [1.107, 9.243, 24.142], [9.023, 0.493, 25.246], [3.344, 7.758, 15.29], [8.752, 5.658, 17.168], [3.572, 9.305, 13.006], [5.094, 4.545, 17.048], [7.574, 2.464, 18.35], [6.494, 8.187, 17.756], [9.97, 2.454, 16.424], [6.472, 6.253, 14.55], [10.354, 5.698, 18.397], [8.001, 7.083, 14.068], [7.695, 6.817, 18.27], [0.357, 9.052, 18.232], [1.558, 9.291, 16.107], [6.251, 7.513, 16.006], [4.553, 5.399, 15.355], [5.15, 1.89, 20.353], [2.881, 9.547, 14.745], [6.471, 3.402, 19.871], [4.549, 8.496, 17.83], [9.969, 0.53, 15.595], [8.601, 5.949, 21.073], [4.229, 1.934, 18.94], [1.93, 5.532, 15.782], [2.556, 6.584, 18.246], [5.894, 2.984, 17.3], [6.802, 2.146, 22.007], [4.238, 2.95, 21.471], [3.454, 4.037, 17.341], [10.007, 4.372, 16.256], [7.87, 9.378, 17.274]]}, "run_times": ["melt and quench of 2 cells with the learned potential PET-MAD, 64 runs (174 atoms): 3,138 to 5,772 s each on 4 vCPUs (AMD EPYC, Intel Xeon).", "r²SCAN relaxation, 128 runs (174 atoms): 139 to 947 s each on 16 vCPUs (AMD EPYC, Intel Xeon).", "HSE06 single point, 4 runs (174 atoms): 534 to 1,585 s each on 16 vCPUs (AMD EPYC, Intel Xeon)."]}